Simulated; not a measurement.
{"formula": "Ca2Bi2Se5", "space_group": "P-3m1", "property": "point defect", "of": {"defect": "interstitial Bi"}, "method": {"name": "HSE06 supercell at one k-point, with the atoms held where r²SCAN+rVV10 left them after a search in PBEsol, and corrected for its size", "program": "VASP 6.6.1, with our DFT code for the band gap and the permittivities, and pydefect 0.10.1 for the correction"}, "notes": ["Charges from +3 to −1 were calculated, in a supercell of 63 atoms whose images lie 11.0 Å apart. There, at one mean-value k-point, away from Γ, VASP relaxed 21 defect structures with PBEsol, and then, with r²SCAN+rVV10, the best at each charge that the defect held. A relaxation stops, often at its first step in the second functional, once it is predicted to gain under 4 meV more in the first or 8 meV in the second, and that gain is counted. One that runs out of steps may have up to 50 meV left. The size correction (after Kumagai and Oba) uses a static permittivity of 12 to 37 by axis.", "The search stops at a charge of +3, though the defect has more electrons to lose. So a level may be missing where the Fermi level is low.", "Only its likeliest places were calculated, so a lower one may have been missed. Only the nearest neighbours are listed, so longer bonds may be left out.", "A shallow level's depth isn't the hybrid's own, since the model takes its mass and permittivity from the study in r²SCAN.", "The remaining notes are on the crystal's structure and ground state.", "The ground state's two gaps alone don't show whether spin–orbit coupling has inverted the bands.", "Without spin–orbit coupling, the gap in r²SCAN+rVV10 of a compound of Pb, Bi or Po can be far wider than the real one, as it is in PbTe and Bi₂Te₃.", "With spin–orbit coupling a gap in r²SCAN+rVV10 is usually too narrow, unless the bands are inverted, so it needn't be nearer the real one than the gap without."], "values": {"host_band_gap_eV": 1.44, "stable_charges": [3, 2, 1, 0], "further_charges_may_be_stable": true, "transition_levels": [{"charges": "+3/+2", "above_valence_band_eV": 1.39, "below_conduction_band_eV": 0.05, "kind": "shallow donor"}, {"charges": "+2/+1", "above_valence_band_eV": 1.42, "below_conduction_band_eV": 0.02, "kind": "shallow donor"}, {"charges": "+1/0", "above_valence_band_eV": 1.44, "below_conduction_band_eV": 0.0, "kind": "shallow donor"}]}, "structure": {"cell": {"a": 4.163, "c": 16.638}, "sites": [["Ca", "2d", "1/3", "2/3", 0.1027], ["Bi", "2c", 0, 0, 0.3227], ["Se", "1a", 0, 0, 0], ["Se", "2d", "1/3", "2/3", 0.4147], ["Se", "2d", "1/3", "2/3", 0.7955]], "relaxed_in": "r²SCAN+rVV10", "starting_structure": "a calculated one, made by putting other elements into a structure from the Materials Project or the Crystallography Open Database and relaxing it with the learned potential PET-OMat"}, "ground_state": {"method": "r²SCAN+rVV10", "program": "our DFT code", "energy_above_hull_meV_per_atom": 15, "magnetic_order": "none"}, "notes_on_the_results": {"notes": ["VASP then ran HSE06 on five of the defect's structures and on the perfect cell, with the atoms held. Those are the states that were stable in r²SCAN or might become so, and the hybrid hasn't tested any other charge. The valence-band top is the perfect cell's highest level, moved by r²SCAN's step from its k-point to the true top, and the gap of 1.4 eV is HSE06's by our DFT code. These values leave out spin–orbit coupling, which narrows the ground state's gap by 0.69 eV.", "As the Fermi level rises through the gap, the defect's charge goes from +3 to +2, then +1, then 0. (+3/+2) is shallow: no deeper state of its electron was found, and a hydrogen-like model with a calculated band mass of 0.28 free-electron masses binds it by roughly 0.053 eV. (+2/+1) is shallow: no deeper state of its electron was found, and a hydrogen-like model with a calculated band mass of 0.28 free-electron masses binds it by roughly 0.023 eV. (+1/0) is shallow: no deeper state of its electron was found, and a hydrogen-like model with a calculated band mass of 0.28 free-electron masses binds it by under 0.01 eV. No negative state was found to be stable in the gap (though −1 misses by only 0.05 eV).", "Counting from the valence-band top, the study from r²SCAN+rVV10's energies, in the same gap, has (+3/−1) at 1.38 eV.", "At a charge of +3, it has 6 Se at 2.88 Å and 2 Bi at 3.42 Å."], "on_the_method": {"known_error": "This sort of defect wasn't checked systematically, but donors' levels deeper than 0.1 eV were 0.3 eV from measured ones on average, and anion vacancies' 0.5 eV."}}, "run_times": {"this_property": ["Our DFT code, r²SCAN single point, 2 runs (9 atoms): 6 s (36 k-points) and 13 s (225 k-points) on 4 vCPUs (AMD EPYC).", "Our DFT code, r²SCAN single point with band energies, 2 runs (9 atoms, 36 k-points): 7 s (bands at 5 k-points) and 18 s (bands at 59 k-points) on 4 vCPUs (AMD EPYC).", "Our DFT code, HSE06 single point (9 atoms, 98 k-points): 47 s on 16 vCPUs (AMD EPYC).", "Our DFT code, r²SCAN single point with band energies (9 atoms, 98 k-points, bands at 4 k-points): 9 s on 4 vCPUs (AMD EPYC).", "Our DFT code, r²SCAN DFPT Γ-point phonons, permittivity and Born charges with their ground state (9 atoms, 144 k-points, further k-points of its own for the field's response): 55 s on 16 vCPUs (AMD EPYC).", "pydefect, finite-size charge corrections, 27 runs: 2 to 3 s each on 4 vCPUs (AMD EPYC), summing to 74 s.", "Its runs, timed or not, include those on the perfect crystal, and the semilocal search for the defect's structures."]}}